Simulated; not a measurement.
{"material": "Ta on H-terminated diamond(110)", "family": "contacts to diamond", "design": {"semiconductor": "diamond", "face": "(110)", "contact": "Ta", "termination": "H"}, "name": "Ta on H-terminated diamond(110)", "semiconductor": "diamond", "semiconductor_face": "(110)", "contact": "Ta", "contact_structure": "bcc", "contact_space_group": "Im-3m", "spin": "none, so any magnetic order is left out", "terminating_element": "H", "segregated_element": null, "method": "Periodic cells of alternating semiconductor and contact, each with two interfaces and its own orientation of the contact, which takes the strain. The learned potential PET-MAD chose each cell's endings and arrangement. Our DFT code then relaxed all but the semiconductor's middle in r²SCAN (PAW, 480 eV). A barrier joins r²SCAN's Fermi level to the bulk's HSE06 band edges through the electrostatic potential in that middle, with spin–orbit coupling in the valence edge. It and the interface energy are means of the cell's two interfaces. The interface energy is against the bulk semiconductor and the strained contact, whose strain energy is the learned potential's, at the chemical potentials given, which are in the middle of any range that is left free, and against the pure element for any added atoms. That with no reservoir has each cell at the potentials that favour it least, of those that the two crystals allow. A relaxation has settled once its forces are under 0.12 eV/Å and the next step promises under 0.03 eV, or once they are under 0.35 eV/Å and two steps have gained under 0.03 eV.", "check_against_measurements": {"summary": "This method failed its comparison with measurements on such contacts. Against published hole barriers of 38 contacts on bare or terminated diamond, it was 0.62 eV off (root mean square), and 0.31 eV too high on average. The difference between two contacts or terminations was 0.66 eV off, which ties with the 0.67 eV of predicting none. Compounds and interface energies are unchecked. That comparison came before terminated faces were made to keep their order, and a rerun of most of those cases was no better. The calculated gap is 5.30 eV, against a measured 5.47 (as quoted by Baumann and Nemanich, Journal of Applied Physics 83, 2072, 1998). So these values are this method's, and aren't known to be a real contact's.", "properties": {}}, "notes": ["every interface is clean and at 0 K; the search lets the outer 3 to 4 Å of each crystal mix, which for a reactive metal can take up most or all of the contact, as that may be only 11 Å thick", "the search is short and can miss the lowest arrangement, and the barriers have no image lowering or band bending", "the k-mesh is shifted to leave out the zone's centre, so states at a band's very edge aren't sampled; a negative barrier means that the Fermi level lies in the band, and its size is rough", "VASP supplied the band edges' small steps from the k-mesh to the true extrema, and the spin–orbit shift", "each face has one terminating atom for each of its outer atoms, and the search favoured arrangements that keep that layer on it under the contact"], "caution": "Some of these results are doubtful; see the notes after them.", "electron_barrier_eV": 4.7, "hole_barrier_eV": 0.59, "hse06_band_gap_eV": 5.3, "interface_energy_J_per_m2": 1.7, "interface_energy_with_no_reservoir_J_per_m2": 1.7, "values_are": "means over the cells", "cells_without_a_result": 0, "barrier_standard_error_eV": 0.16, "barrier_standard_error_is": "from these cells' scatter", "chemical_potentials_against_the_elements_eV": {"C": 0.0, "Ta": 0.0}, "cells": [{"contact_face": "(110)", "contact_strains_percent": [3.7, -4.0], "area_angstrom2": 53.8, "formula": "C180H24Ta42", "electron_barrier_eV": 4.87, "hole_barrier_eV": 0.43, "interface_energy_J_per_m2": 1.64, "rough_electron_barriers_at_the_semiconductors_upper_and_lower_faces_from_the_field_in_its_middle_eV": [4.93, 4.81], "k_mesh": [4, 4, 1], "largest_force_eV_per_angstrom": 0.247, "relaxation_settled": true, "thickest_mixed_layer_angstrom": 0.0, "contact_atoms": 42, "contact_atoms_over_3.6_angstrom_from_the_semiconductors": 42, "structure_from_the_learned_potential": {"lattice_angstrom": [[0.0, 7.121, 0.0], [-7.553, -3.561, 0.0], [0.036, 0.887, 37.601]], "species": ["Ta", "Ta", "Ta", "Ta", "Ta", "Ta", "Ta", "Ta", "Ta", "Ta", "Ta", "Ta", "Ta", "Ta", "H", "H", "H", "H", "H", "H", "H", "H", "H", "H", "H", "H", "C", "C", "C", "C", "C", "C", "C", "C", "C", "C", "C", "C", "C", "C", "C", "C", "C", "C", "C", "C", "C", "C", "C", "C", "C", "C", "C", "C", "C", "C", "C", "C", "C", "C", "C", "C", "C", "C", "C", "C", "C", "C", "C", "C", "C", "C", "C", "C", "C", "C", "C", "C", "C", "C", "C", "C", "C", "C", "C", "C", "C", "C", "C", "C", "C", "C", "C", "C", "C", "C", "C", "C", "C", "C", "C", "C", "C", "C", "C", "C", "C", "C", "C", "C", "C", "C", "C", "C", "C", "C", "C", "C", "C", "C", "C", "C", "C", "C", "C", "C", "C", "C", "C", "C", "C", "C", "C", "C", "C", "C", "C", "C", "C", "C", "C", "C", "C", "C", "C", "C", "C", "C", "C", "C", "C", "C", "C", "C", "C", "C", "C", "C", "C", "C", "C", "C", "C", "C", "C", "C", "C", "C", "C", "C", "C", "C", "C", "C", "C", "C", "C", "C", "C", "C", "C", "C", "C", "C", "C", "C", "C", "C", "C", "C", "C", "C", "C", "C", "C", "C", "C", "C", "C", "C", "C", "C", "C", "C", "C", "C", "H", "H", "H", "H", "H", "H", "H", "H", "H", "H", "H", "H", "Ta", "Ta", "Ta", "Ta", "Ta", "Ta", "Ta", "Ta", "Ta", "Ta", "Ta", "Ta", "Ta", "Ta", "Ta", "Ta", "Ta", "Ta", "Ta", "Ta", "Ta", "Ta", "Ta", "Ta", "Ta", "Ta", "Ta", "Ta"], "cartesian_positions_angstrom": [[-2.563, 0.846, -15.827], [-5.8, 1.354, -15.827], [-6.879, 3.897, -15.828], [-3.641, 3.389, -15.827], [-0.405, 2.88, -15.827], [-1.484, 5.424, -15.827], [-4.721, -1.19, -15.827], [-0.94, 0.592, -13.609], [-4.174, 1.099, -13.604], [-5.254, 3.642, -13.607], [0.14, 5.169, -13.603], [-2.018, 3.135, -13.603], [-6.332, -0.935, -13.603], [-3.096, 5.676, -13.601], [0.011, 3.254, -10.331], [-1.247, 1.209, -10.325], [-2.516, 3.24, -10.326], [-5.036, -0.314, -10.328], [-6.294, 1.204, -10.331], [0.003, 6.806, -10.332], [-3.779, 4.769, -10.326], [-3.781, 1.205, -10.327], [-5.043, 3.251, -10.33], [-2.512, -0.319, -10.327], [-6.296, -2.354, -10.334], [-1.255, 4.768, -10.329], [-1.249, 1.804, -9.407], [-3.781, 1.8, -9.408], [-3.776, -1.759, -9.407], [0.008, 2.661, -9.412], [-2.516, 2.646, -9.406], [-5.037, -0.909, -9.411], [-6.296, 1.798, -9.412], [-2.515, -0.911, -9.407], [0.001, 6.215, -9.412], [-1.255, 5.359, -9.409], [-5.04, 2.657, -9.411], [-6.294, -1.764, -9.414], [-2.518, 0.004, -8.182], [-1.262, 0.89, -8.179], [-7.558, -3.556, -8.183], [-3.773, 4.449, -8.18], [-3.777, 0.887, -8.177], [-0.001, 3.569, -8.18], [-5.036, 0.004, -8.184], [-2.519, 3.561, -8.18], [-1.263, 4.447, -8.18], [-6.292, 0.888, -8.182], [-5.033, 3.568, -8.181], [-6.296, -2.675, -8.184], [-2.517, -0.89, -6.924], [-5.041, -0.892, -6.926], [-1.257, 1.781, -6.918], [-2.519, 2.669, -6.919], [-3.778, -1.776, -6.924], [-0.001, 6.232, -6.924], [-7.552, -0.887, -6.922], [-3.78, 1.782, -6.919], [-6.296, 1.779, -6.922], [-5.038, 2.672, -6.923], [-1.259, 5.341, -6.923], [-6.298, -1.784, -6.924], [-2.518, -0.001, -5.664], [-3.778, 0.887, -5.663], [-1.258, 4.451, -5.663], [-6.293, 0.89, -5.663], [-7.554, -3.563, -5.663], [-2.519, 3.564, -5.663], [-5.034, 3.563, -5.664], [-3.777, 4.455, -5.666], [-6.296, -2.672, -5.664], [0.001, 3.562, -5.661], [-5.037, -0.003, -5.665], [-1.258, 0.888, -5.66], [-2.518, -0.892, -4.404], [-2.52, 2.67, -4.406], [-6.29, 1.778, -4.403], [-3.778, 1.778, -4.405], [-5.034, 2.672, -4.406], [-7.55, 2.669, -4.403], [-1.257, 5.342, -4.404], [0.001, 2.67, -4.405], [-6.294, -1.783, -4.405], [-3.778, -1.781, -4.404], [-1.259, 1.781, -4.403], [-5.037, -0.89, -4.404], [0.0, 0.0, -3.147], [-1.259, 4.451, -3.147], [0.0, 3.561, -3.147], [-1.259, 0.89, -3.147], [-5.036, 3.561, -3.147], [-6.294, 0.89, -3.147], [-5.036, 0.0, -3.147], [-6.294, -2.67, -3.147], [-2.518, 3.561, -3.147], [-3.777, 0.89, -3.147], [-2.518, 0.0, -3.147], [-3.777, 4.451, -3.147], [-6.294, -1.78, -1.888], [0.0, 6.231, -1.888], [-6.294, 1.78, -1.888], [0.0, 2.67, -1.888], [-3.777, -1.78, -1.888], [-5.036, 2.67, -1.888], [-3.777, 1.78, -1.888], [-5.036, -0.89, -1.888], [-1.259, 5.341, -1.888], [-2.518, 2.67, -1.888], [-1.259, 1.78, -1.888], [-2.518, -0.89, -1.888], [-5.036, 0.0, -0.629], [-6.294, -2.67, -0.629], [-5.036, 3.561, -0.629], [-6.294, 0.89, -0.629], [-2.518, 0.0, -0.629], [-3.777, 4.451, -0.629], [-2.518, 3.561, -0.629], [-3.777, 0.89, -0.629], [0.0, 0.0, -0.629], [-1.259, 4.451, -0.629], [0.0, 3.561, -0.629], [-1.259, 0.89, -0.629], [-3.777, 1.78, 0.629], [-5.036, -0.89, 0.629], [-3.777, -1.78, 0.629], [-5.036, 2.67, 0.629], [-1.259, 1.78, 0.629], [-2.518, -0.89, 0.629], [-1.259, 5.341, 0.629], [-2.518, 2.67, 0.629], [-6.294, -1.78, 0.629], [-7.553, 2.67, 0.629], [-6.294, 1.78, 0.629], [-7.553, -0.89, 0.629], [-2.518, 3.561, 1.888], [-3.777, 0.89, 1.888], [-2.518, 0.0, 1.888], [-3.777, 4.451, 1.888], [0.0, 3.561, 1.888], [-1.259, 0.89, 1.888], [0.0, 0.0, 1.888], [-1.259, 4.451, 1.888], [-5.036, 0.0, 1.888], [-6.294, -2.67, 1.888], [-5.036, 3.561, 1.888], [-6.294, 0.89, 1.888], [-1.259, 5.341, 3.147], [-2.518, 2.67, 3.147], [-1.259, 1.78, 3.147], [-2.518, -0.89, 3.147], [-6.294, 1.78, 3.147], [-7.553, -0.89, 3.147], [-6.294, -1.78, 3.147], [-7.553, 2.67, 3.147], [-3.777, 1.78, 3.147], [-5.036, -0.89, 3.147], [-3.777, -1.78, 3.147], [-5.036, 2.67, 3.147], [-6.295, 0.893, 4.404], [-2.518, -0.0, 4.403], [-1.261, 0.891, 4.403], [-5.037, 3.559, 4.404], [-5.037, 0.002, 4.403], [-3.781, 4.452, 4.403], [-3.776, 0.891, 4.405], [-7.555, -3.559, 4.404], [-6.295, -2.67, 4.406], [-2.521, 3.563, 4.403], [-0.0, 3.562, 4.403], [-1.26, 4.452, 4.406], [-6.299, 1.78, 5.665], [-3.78, 1.784, 5.662], [-5.04, 2.672, 5.665], [-3.778, -1.778, 5.66], [-1.263, 1.783, 5.66], [-1.26, 5.343, 5.663], [-2.521, 2.674, 5.662], [-2.519, -0.889, 5.663], [-5.038, -0.889, 5.661], [-7.555, -0.89, 5.66], [-6.296, -1.778, 5.663], [-7.555, 2.673, 5.662], [-6.296, 0.884, 6.925], [-1.26, 4.449, 6.923], [-3.778, 0.892, 6.921], [-2.52, 0.009, 6.921], [-5.033, 0.005, 6.92], [-2.52, 3.569, 6.921], [-3.78, 4.45, 6.921], [-5.038, 3.568, 6.923], [-7.556, -3.552, 6.921], [-7.557, 0.004, 6.919], [-6.296, -2.671, 6.924], [-1.262, 0.89, 6.92], [-1.26, 5.363, 8.151], [-2.519, -0.905, 8.149], [-7.556, 2.659, 8.151], [-5.043, 2.655, 8.151], [-6.302, 1.799, 8.152], [-3.779, -1.757, 8.15], [-7.558, -0.903, 8.152], [-2.519, 2.656, 8.149], [-5.039, -0.906, 8.149], [-3.78, 1.806, 8.148], [-6.299, -1.756, 8.151], [-1.262, 1.799, 8.152], [-2.518, -0.308, 9.066], [-6.301, 1.206, 9.072], [-7.558, 3.252, 9.07], [-3.777, 4.769, 9.067], [-5.039, 3.247, 9.071], [-1.262, 4.774, 9.072], [-0.006, 3.25, 9.071], [-2.521, 3.243, 9.072], [-3.779, 1.215, 9.068], [-5.037, -0.314, 9.069], [-6.301, -2.352, 9.069], [-1.26, 1.203, 9.069], [-5.77, 2.245, 12.428], [-2.533, 1.735, 12.428], [-1.454, 6.315, 12.43], [-6.849, -2.335, 12.432], [-4.692, -0.297, 12.437], [-3.613, 4.279, 12.434], [-0.375, 3.771, 12.436], [-4.147, 1.989, 14.654], [-7.384, 2.498, 14.655], [-0.911, 1.48, 14.654], [-3.067, -0.554, 14.655], [-1.99, 4.024, 14.655], [-5.227, 4.533, 14.655], [-6.306, -0.045, 14.656], [-1.448, 6.309, 17.035], [-2.527, 1.731, 17.035], [-4.685, -0.304, 17.035], [-6.844, -2.338, 17.035], [-3.606, 4.274, 17.035], [-5.764, 2.24, 17.035], [-0.369, 3.766, 17.035], [-3.066, -0.56, 19.393], [-4.146, 1.983, 19.393], [-6.304, -0.051, 19.394], [-0.908, 1.475, 19.393], [-5.224, 4.527, 19.393], [-7.382, 2.492, 19.394], [-1.987, 4.018, 19.393]]}, "structure_relaxed_in_r2scan": {"lattice_angstrom": [[0.0, 7.121, 0.0], [-7.553, -3.561, 0.0], [0.035, 0.886, 37.561]], "species": ["Ta", "Ta", "Ta", "Ta", "Ta", "Ta", "Ta", "Ta", "Ta", "Ta", "Ta", "Ta", "Ta", "Ta", "H", "H", "H", "H", "H", "H", "H", "H", "H", "H", "H", "H", "C", "C", "C", "C", "C", "C", "C", "C", "C", "C", "C", "C", "C", "C", "C", "C", "C", "C", "C", "C", "C", "C", "C", "C", "C", "C", "C", "C", "C", "C", "C", "C", "C", "C", "C", "C", "C", "C", "C", "C", "C", "C", "C", "C", "C", "C", "C", "C", "C", "C", "C", "C", "C", "C", "C", "C", "C", "C", "C", "C", "C", "C", "C", "C", "C", "C", "C", "C", "C", "C", "C", "C", "C", "C", "C", "C", "C", "C", "C", "C", "C", "C", "C", "C", "C", "C", "C", "C", "C", "C", "C", "C", "C", "C", "C", "C", "C", "C", "C", "C", "C", "C", "C", "C", "C", "C", "C", "C", "C", "C", "C", "C", "C", "C", "C", "C", "C", "C", "C", "C", "C", "C", "C", "C", "C", "C", "C", "C", "C", "C", "C", "C", "C", "C", "C", "C", "C", "C", "C", "C", "C", "C", "C", "C", "C", "C", "C", "C", "C", "C", "C", "C", "C", "C", "C", "C", "C", "C", "C", "C", "C", "C", "C", "C", "C", "C", "C", "C", "C", "C", "C", "C", "C", "C", "C", "C", "C", "C", "C", "C", "H", "H", "H", "H", "H", "H", "H", "H", "H", "H", "H", "H", "Ta", "Ta", "Ta", "Ta", "Ta", "Ta", "Ta", "Ta", "Ta", "Ta", "Ta", "Ta", "Ta", "Ta", "Ta", "Ta", "Ta", "Ta", "Ta", "Ta", "Ta", "Ta", "Ta", "Ta", "Ta", "Ta", "Ta", "Ta"], "cartesian_positions_angstrom": [[-2.562, 0.846, -15.84], [-5.799, 1.354, -15.841], [-6.878, 3.898, -15.841], [-3.64, 3.389, -15.84], [-0.403, 2.88, -15.84], [-1.482, 5.424, -15.84], [-4.72, -1.189, -15.84], [-0.942, 0.593, -13.602], [-4.178, 1.1, -13.601], [-5.257, 3.645, -13.602], [0.138, 5.169, -13.601], [-2.022, 3.136, -13.601], [-6.337, -0.934, -13.6], [-3.099, 5.678, -13.6], [-0.0, 3.242, -10.337], [-1.257, 1.22, -10.338], [-2.514, 3.244, -10.34], [-5.034, -0.321, -10.339], [-6.282, 1.22, -10.334], [0.01, 6.802, -10.334], [-3.768, 4.777, -10.338], [-3.765, 1.21, -10.337], [-5.022, 3.241, -10.334], [-2.507, -0.316, -10.338], [-6.291, -2.347, -10.329], [-1.251, 4.771, -10.336], [-1.257, 1.804, -9.412], [-3.767, 1.798, -9.414], [-3.769, -1.757, -9.415], [0.003, 2.655, -9.415], [-2.514, 2.657, -9.418], [-5.032, -0.909, -9.417], [-6.281, 1.804, -9.41], [-2.508, -0.907, -9.418], [0.008, 6.211, -9.412], [-1.252, 5.359, -9.414], [-5.021, 2.653, -9.412], [-6.291, -1.757, -9.407], [-2.512, 0.003, -8.186], [-1.254, 0.888, -8.184], [-7.548, -3.558, -8.183], [-3.771, 4.449, -8.187], [-3.772, 0.885, -8.185], [0.009, 3.563, -8.182], [-5.03, 0.001, -8.185], [-2.511, 3.566, -8.183], [-1.25, 4.448, -8.184], [-6.288, 0.89, -8.182], [-5.03, 3.565, -8.181], [-6.29, -2.674, -8.181], [-2.513, -0.889, -6.922], [-5.032, -0.888, -6.92], [-1.252, 1.782, -6.922], [-2.514, 2.671, -6.921], [-3.772, -1.78, -6.923], [0.002, 6.232, -6.92], [-7.547, -0.888, -6.918], [-3.77, 1.778, -6.923], [-6.291, 1.783, -6.92], [-5.03, 2.67, -6.92], [-1.254, 5.339, -6.922], [-6.289, -1.78, -6.92], [-2.514, -0.001, -5.663], [-3.775, 0.889, -5.664], [-1.256, 4.452, -5.663], [-6.291, 0.893, -5.663], [-7.552, -3.56, -5.662], [-2.515, 3.563, -5.664], [-5.033, 3.562, -5.664], [-3.776, 4.454, -5.663], [-6.294, -2.67, -5.662], [0.005, 3.562, -5.661], [-5.033, -0.0, -5.661], [-1.258, 0.892, -5.664], [-2.516, -0.89, -4.404], [-2.519, 2.671, -4.406], [-6.29, 1.782, -4.405], [-3.774, 1.78, -4.406], [-5.033, 2.671, -4.407], [-7.551, 2.67, -4.405], [-1.255, 5.342, -4.404], [0.001, 2.67, -4.404], [-6.293, -1.78, -4.405], [-3.774, -1.777, -4.405], [-1.257, 1.782, -4.405], [-5.037, -0.891, -4.404], [0.0, 0.0, -3.147], [-1.259, 4.451, -3.147], [0.0, 3.561, -3.147], [-1.259, 0.89, -3.147], [-5.036, 3.561, -3.147], [-6.294, 0.89, -3.147], [-5.036, 0.0, -3.147], [-6.294, -2.67, -3.147], [-2.518, 3.561, -3.147], [-3.777, 0.89, -3.147], [-2.518, 0.0, -3.147], [-3.777, 4.451, -3.147], [-6.294, -1.78, -1.888], [0.0, 6.231, -1.888], [-6.294, 1.78, -1.888], [0.0, 2.67, -1.888], [-3.777, -1.78, -1.888], [-5.036, 2.67, -1.888], [-3.777, 1.78, -1.888], [-5.036, -0.89, -1.888], [-1.259, 5.341, -1.888], [-2.518, 2.67, -1.888], [-1.259, 1.78, -1.888], [-2.518, -0.89, -1.888], [-5.036, 0.0, -0.629], [-6.294, -2.67, -0.629], [-5.036, 3.561, -0.629], [-6.294, 0.89, -0.629], [-2.518, 0.0, -0.629], [-3.777, 4.451, -0.629], [-2.518, 3.561, -0.629], [-3.777, 0.89, -0.629], [0.0, 0.0, -0.629], [-1.259, 4.451, -0.629], [0.0, 3.561, -0.629], [-1.259, 0.89, -0.629], [-3.777, 1.78, 0.629], [-5.036, -0.89, 0.629], [-3.777, -1.78, 0.629], [-5.036, 2.67, 0.629], [-1.259, 1.78, 0.629], [-2.518, -0.89, 0.629], [-1.259, 5.341, 0.629], [-2.518, 2.67, 0.629], [-6.294, -1.78, 0.629], [-7.553, 2.67, 0.629], [-6.294, 1.78, 0.629], [-7.553, -0.89, 0.629], [-2.518, 3.561, 1.888], [-3.777, 0.89, 1.888], [-2.518, 0.0, 1.888], [-3.777, 4.451, 1.888], [0.0, 3.561, 1.888], [-1.259, 0.89, 1.888], [0.0, 0.0, 1.888], [-1.259, 4.451, 1.888], [-5.036, 0.0, 1.888], [-6.294, -2.67, 1.888], [-5.036, 3.561, 1.888], [-6.294, 0.89, 1.888], [-1.259, 5.341, 3.147], [-2.518, 2.67, 3.147], [-1.259, 1.78, 3.147], [-2.518, -0.89, 3.147], [-6.294, 1.78, 3.147], [-7.553, -0.89, 3.147], [-6.294, -1.78, 3.147], [-7.553, 2.67, 3.147], [-3.777, 1.78, 3.147], [-5.036, -0.89, 3.147], [-3.777, -1.78, 3.147], [-5.036, 2.67, 3.147], [-6.295, 0.894, 4.409], [-2.518, -0.0, 4.407], [-1.26, 0.892, 4.408], [-5.035, 3.56, 4.408], [-5.035, 0.001, 4.406], [-3.778, 4.453, 4.409], [-3.778, 0.894, 4.409], [-7.552, -3.561, 4.407], [-6.294, -2.668, 4.408], [-2.516, 3.562, 4.406], [0.0, 3.562, 4.406], [-1.26, 4.454, 4.409], [-6.295, 1.783, 5.668], [-3.775, 1.785, 5.667], [-5.037, 2.672, 5.666], [-3.777, -1.778, 5.668], [-1.258, 1.781, 5.667], [-1.26, 5.344, 5.667], [-2.516, 2.674, 5.665], [-2.52, -0.887, 5.666], [-5.037, -0.887, 5.665], [-7.554, -0.888, 5.664], [-6.294, -1.779, 5.667], [-7.554, 2.672, 5.665], [-6.293, 0.887, 6.927], [-1.259, 4.449, 6.928], [-3.774, 0.891, 6.927], [-2.517, 0.004, 6.928], [-5.032, 0.006, 6.927], [-2.517, 3.566, 6.927], [-3.777, 4.447, 6.927], [-5.035, 3.564, 6.928], [-7.553, -3.557, 6.927], [-7.552, 0.006, 6.927], [-6.294, -2.673, 6.928], [-1.259, 0.888, 6.927], [-1.262, 5.362, 8.156], [-2.52, -0.906, 8.158], [-7.556, 2.652, 8.156], [-5.036, 2.651, 8.155], [-6.296, 1.801, 8.154], [-3.778, -1.761, 8.156], [-7.552, -0.908, 8.156], [-2.514, 2.654, 8.155], [-5.035, -0.907, 8.158], [-3.774, 1.804, 8.154], [-6.293, -1.761, 8.159], [-1.256, 1.801, 8.156], [-2.522, -0.317, 9.079], [-6.299, 1.205, 9.072], [-7.555, 3.24, 9.077], [-3.776, 4.772, 9.079], [-5.035, 3.243, 9.074], [-1.263, 4.769, 9.075], [0.002, 3.242, 9.077], [-2.512, 3.25, 9.072], [-3.778, 1.216, 9.075], [-5.039, -0.318, 9.08], [-6.292, -2.348, 9.082], [-1.256, 1.214, 9.077], [-5.766, 2.238, 12.434], [-2.528, 1.729, 12.435], [-1.451, 6.308, 12.435], [-6.844, -2.341, 12.436], [-4.687, -0.304, 12.437], [-3.609, 4.272, 12.437], [-0.37, 3.765, 12.438], [-4.146, 1.984, 14.676], [-7.383, 2.493, 14.676], [-0.909, 1.476, 14.676], [-3.067, -0.559, 14.676], [-1.988, 4.019, 14.676], [-5.226, 4.528, 14.676], [-6.304, -0.05, 14.677], [-1.448, 6.308, 17.028], [-2.527, 1.73, 17.028], [-4.685, -0.304, 17.028], [-6.844, -2.339, 17.028], [-3.606, 4.273, 17.028], [-5.764, 2.239, 17.028], [-0.369, 3.765, 17.028], [-3.067, -0.559, 19.368], [-4.146, 1.984, 19.368], [-6.304, -0.05, 19.368], [-0.909, 1.476, 19.368], [-5.225, 4.528, 19.368], [-7.383, 2.493, 19.368], [-1.988, 4.019, 19.368]]}}, {"contact_face": "(100)", "contact_strains_percent": [2.2, -3.6], "area_angstrom2": 53.8, "formula": "C192H24Ta40", "electron_barrier_eV": 4.39, "hole_barrier_eV": 0.9, "interface_energy_J_per_m2": 1.8, "k_mesh": [4, 4, 1], "largest_force_eV_per_angstrom": 0.24, "relaxation_settled": true, "thickest_mixed_layer_angstrom": 0.0, "contact_atoms": 40, "contact_atoms_over_3.6_angstrom_from_the_semiconductors": 40, "structure_from_the_learned_potential": {"lattice_angstrom": [[0.0, 7.121, 0.0], [-7.553, 0.0, 0.0], [1.141, -0.492, 37.357]], "species": ["Ta", "Ta", "Ta", "Ta", "Ta", "Ta", "Ta", "Ta", "Ta", "Ta", "H", "H", "H", "H", "H", "H", "H", "H", "H", "H", "H", "H", "C", "C", "C", "C", "C", "C", "C", "C", "C", "C", "C", "C", "C", "C", "C", "C", "C", "C", "C", "C", "C", "C", "C", "C", "C", "C", "C", "C", "C", "C", "C", "C", "C", "C", "C", "C", "C", "C", "C", "C", "C", "C", "C", "C", "C", "C", "C", "C", "C", "C", "C", "C", "C", "C", "C", "C", "C", "C", "C", "C", "C", "C", "C", "C", "C", "C", "C", "C", "C", "C", "C", "C", "C", "C", "C", "C", "C", "C", "C", "C", "C", "C", "C", "C", "C", "C", "C", "C", "C", "C", "C", "C", "C", "C", "C", "C", "C", "C", "C", "C", "C", "C", "C", "C", "C", "C", "C", "C", "C", "C", "C", "C", "C", "C", "C", "C", "C", "C", "C", "C", "C", "C", "C", "C", "C", "C", "C", "C", "C", "C", "C", "C", "C", "C", "C", "C", "C", "C", "C", "C", "C", "C", "C", "C", "C", "C", "C", "C", "C", "C", "C", "C", "C", "C", "C", "C", "C", "C", "C", "C", "C", "C", "C", "C", "C", "C", "C", "C", "C", "C", "C", "C", "C", "C", "C", "C", "C", "C", "C", "C", "C", "C", "C", "C", "C", "C", "C", "C", "C", "C", "C", "C", "H", "H", "H", "H", "H", "H", "H", "H", "H", "H", "H", "H", "Ta", "Ta", "Ta", "Ta", "Ta", "Ta", "Ta", "Ta", "Ta", "Ta", "Ta", "Ta", "Ta", "Ta", "Ta", "Ta", "Ta", "Ta", "Ta", "Ta", "Ta", "Ta", "Ta", "Ta", "Ta", "Ta", "Ta", "Ta", "Ta", "Ta"], "cartesian_positions_angstrom": [[-1.48, 6.2, -14.4], [-2.997, 1.928, -14.409], [-6.018, 0.507, -14.39], [-4.508, 4.782, -14.405], [-7.524, 3.353, -14.393], [-0.751, 1.212, -12.974], [-2.249, 4.06, -12.979], [-3.743, 6.916, -12.975], [-5.244, 2.651, -12.969], [-6.764, 5.484, -12.962], [-5.025, 3.262, -10.336], [-2.508, 6.804, -10.331], [-3.781, 4.762, -10.331], [-6.295, 4.753, -10.332], [-1.254, 4.767, -10.329], [-2.521, 3.243, -10.338], [0.004, 3.248, -10.324], [-5.034, 6.813, -10.336], [-6.296, 1.202, -10.326], [-1.269, 1.199, -10.337], [-3.766, 1.204, -10.325], [-0.004, 6.816, -10.325], [-5.034, 2.648, -9.412], [-6.296, 5.363, -9.409], [-3.776, 5.359, -9.411], [-5.034, 6.213, -9.411], [-6.296, 1.799, -9.405], [-2.52, 6.209, -9.405], [-2.515, 2.651, -9.407], [-7.551, 2.655, -9.406], [-0.002, 6.212, -9.405], [-3.773, 1.798, -9.4], [-1.259, 5.362, -9.401], [-1.255, 1.803, -9.408], [-6.292, 4.446, -8.181], [-5.033, 3.564, -8.182], [-2.52, 3.564, -8.178], [-3.778, 4.449, -8.182], [-5.037, 0.001, -8.18], [-0.001, 0.003, -8.178], [-2.516, 0.001, -8.18], [-6.296, 0.885, -8.177], [0.002, 3.564, -8.178], [-3.776, 0.881, -8.176], [-1.259, 4.445, -8.178], [-1.259, 0.885, -8.182], [-3.779, 5.337, -6.92], [-6.295, 1.78, -6.921], [-6.294, 5.338, -6.918], [-5.037, 2.668, -6.922], [-7.552, 6.229, -6.918], [-5.037, 6.229, -6.921], [-3.777, 1.78, -6.921], [-0.001, 2.669, -6.92], [-2.52, 6.228, -6.921], [-2.517, 2.668, -6.92], [-1.259, 1.777, -6.921], [-1.259, 5.34, -6.921], [-3.776, 4.447, -5.661], [-6.295, 0.888, -5.663], [-6.294, 4.448, -5.66], [-1.258, 0.887, -5.662], [0.0, -0.002, -5.66], [-3.776, 0.887, -5.664], [-2.516, -0.001, -5.662], [-5.036, -0.001, -5.663], [-0.001, 3.561, -5.663], [-5.036, 3.559, -5.662], [-1.259, 4.45, -5.664], [-2.516, 3.559, -5.661], [-0.0, 6.228, -4.402], [-7.552, 2.67, -4.404], [-3.777, 1.779, -4.405], [-6.294, 1.779, -4.404], [-3.776, 5.34, -4.403], [-6.292, 5.342, -4.404], [-2.518, 6.231, -4.403], [-1.258, 1.78, -4.406], [-5.033, 6.231, -4.404], [-1.26, 5.34, -4.405], [-2.518, 2.668, -4.403], [-5.035, 2.669, -4.403], [0.0, 0.0, -3.147], [-1.259, 4.451, -3.147], [0.0, 3.561, -3.147], [-1.259, 0.89, -3.147], [-5.036, 0.0, -3.147], [-6.294, 4.451, -3.147], [-5.036, 3.561, -3.147], [-6.294, 0.89, -3.147], [-2.518, 0.0, -3.147], [-3.777, 4.451, -3.147], [-2.518, 3.561, -3.147], [-3.777, 0.89, -3.147], [-6.294, 1.78, -1.888], [0.0, 6.231, -1.888], [-6.294, 5.341, -1.888], [0.0, 2.67, -1.888], [-3.777, 1.78, -1.888], [-5.036, 6.231, -1.888], [-3.777, 5.341, -1.888], [-5.036, 2.67, -1.888], [-1.259, 1.78, -1.888], [-2.518, 6.231, -1.888], [-1.259, 5.341, -1.888], [-2.518, 2.67, -1.888], [-5.036, 3.561, -0.629], [-6.294, 0.89, -0.629], [-5.036, 0.0, -0.629], [-6.294, 4.451, -0.629], [-2.518, 3.561, -0.629], [-3.777, 0.89, -0.629], [-2.518, 0.0, -0.629], [-3.777, 4.451, -0.629], [0.0, 3.561, -0.629], [-1.259, 0.89, -0.629], [0.0, 0.0, -0.629], [-1.259, 4.451, -0.629], [-3.777, 5.341, 0.629], [-5.036, 2.67, 0.629], [-3.777, 1.78, 0.629], [-5.036, 6.231, 0.629], [-1.259, 5.341, 0.629], [-2.518, 2.67, 0.629], [-1.259, 1.78, 0.629], [-2.518, 6.231, 0.629], [-6.294, 5.341, 0.629], [-7.553, 2.67, 0.629], [-6.294, 1.78, 0.629], [-7.553, 6.231, 0.629], [-2.518, 0.0, 1.888], [-3.777, 4.451, 1.888], [-2.518, 3.561, 1.888], [-3.777, 0.89, 1.888], [0.0, 0.0, 1.888], [-1.259, 4.451, 1.888], [0.0, 3.561, 1.888], [-1.259, 0.89, 1.888], [-5.036, 0.0, 1.888], [-6.294, 4.451, 1.888], [-5.036, 3.561, 1.888], [-6.294, 0.89, 1.888], [-1.259, 1.78, 3.147], [-2.518, 6.231, 3.147], [-1.259, 5.341, 3.147], [-2.518, 2.67, 3.147], [-6.294, 1.78, 3.147], [-7.553, 6.231, 3.147], [-6.294, 5.341, 3.147], [-7.553, 2.67, 3.147], [-3.777, 1.78, 3.147], [-5.036, 6.231, 3.147], [-3.777, 5.341, 3.147], [-5.036, 2.67, 3.147], [-5.034, 3.561, 4.404], [-5.035, -0.001, 4.404], [-2.517, 3.561, 4.404], [-2.518, -0.003, 4.406], [-7.553, 3.56, 4.405], [-6.294, 4.448, 4.404], [-1.258, 4.45, 4.404], [-3.776, 4.45, 4.403], [-3.776, 0.888, 4.402], [-1.26, 0.889, 4.404], [-6.293, 0.888, 4.403], [0.0, 0.0, 4.403], [-2.518, 2.671, 5.662], [-5.034, 2.671, 5.662], [-5.036, 6.232, 5.663], [-1.255, 5.342, 5.662], [-6.292, 5.339, 5.662], [0.0, 2.668, 5.662], [-1.26, 1.781, 5.662], [-2.515, 6.229, 5.663], [-6.293, 1.781, 5.66], [-3.776, 1.78, 5.661], [-3.777, 5.344, 5.661], [-7.549, 6.231, 5.66], [-1.258, 4.453, 6.922], [-6.296, 4.45, 6.922], [-3.775, 0.892, 6.923], [-1.257, 0.889, 6.921], [-3.772, 4.452, 6.919], [-6.291, 0.89, 6.918], [-5.034, 3.565, 6.918], [-2.515, 3.56, 6.922], [-0.001, 3.56, 6.919], [-5.032, 0.002, 6.923], [-2.518, 7.122, 6.919], [-7.55, 0.001, 6.918], [-1.256, 5.348, 8.179], [-3.774, 5.347, 8.18], [-5.036, 2.671, 8.176], [-6.292, 5.346, 8.178], [-3.778, 1.787, 8.18], [-2.517, 2.667, 8.18], [0.005, 2.668, 8.18], [-6.29, 1.782, 8.178], [-7.55, 6.23, 8.178], [-2.516, 6.23, 8.177], [-5.034, 6.229, 8.184], [-1.257, 1.786, 8.179], [-1.258, 4.431, 9.401], [-6.288, 4.432, 9.404], [-3.772, 4.434, 9.409], [-5.03, 3.582, 9.406], [-6.299, 0.874, 9.408], [-7.55, 3.588, 9.404], [-2.516, 3.582, 9.406], [-3.77, 0.876, 9.409], [-0.002, 0.024, 9.403], [-2.516, 0.018, 9.409], [-1.26, 0.874, 9.408], [-5.036, 0.031, 9.408], [-6.283, 5.026, 10.324], [-1.261, 5.029, 10.324], [-5.029, 2.985, 10.33], [-3.767, 1.474, 10.328], [-2.52, 6.545, 10.327], [-2.514, 2.977, 10.324], [-3.775, 5.04, 10.331], [-0.006, 2.992, 10.329], [-6.302, 1.469, 10.331], [-1.252, 1.471, 10.337], [-5.037, 6.542, 10.332], [-0.001, 6.55, 10.329], [-3.374, 4.293, 13.054], [-4.901, 0.001, 13.055], [-6.4, 2.862, 13.066], [-1.842, 1.441, 13.061], [-0.34, 5.714, 13.07], [-4.124, 2.148, 14.48], [-2.617, 6.425, 14.487], [-1.107, 3.575, 14.496], [-5.632, 4.995, 14.498], [-7.144, 0.727, 14.5], [-0.346, 5.71, 16.184], [-6.387, 2.86, 16.183], [-4.877, 0.014, 16.183], [-3.366, 4.286, 16.183], [-1.857, 1.438, 16.182], [-2.609, 6.423, 17.906], [-1.098, 3.575, 17.905], [-7.14, 0.726, 17.906], [-5.629, 4.999, 17.906], [-4.119, 2.151, 17.906], [-4.873, 0.013, 19.541], [-3.363, 4.286, 19.541], [-1.852, 1.438, 19.54], [-0.341, 5.711, 19.542], [-6.383, 2.862, 19.54], [-7.139, 0.723, 21.264], [-5.628, 4.998, 21.263], [-4.118, 2.149, 21.262], [-2.608, 6.424, 21.262], [-1.097, 3.574, 21.262]]}, "structure_relaxed_in_r2scan": {"lattice_angstrom": [[0.0, 7.121, 0.0], [-7.553, 0.0, 0.0], [1.128, -0.524, 37.634]], "species": ["Ta", "Ta", "Ta", "Ta", "Ta", "Ta", "Ta", "Ta", "Ta", "Ta", "H", "H", "H", "H", "H", "H", "H", "H", "H", "H", "H", "H", "C", "C", "C", "C", "C", "C", "C", "C", "C", "C", "C", "C", "C", "C", "C", "C", "C", "C", "C", "C", "C", "C", "C", "C", "C", "C", "C", "C", "C", "C", "C", "C", "C", "C", "C", "C", "C", "C", "C", "C", "C", "C", "C", "C", "C", "C", "C", "C", "C", "C", "C", "C", "C", "C", "C", "C", "C", "C", "C", "C", "C", "C", "C", "C", "C", "C", "C", "C", "C", "C", "C", "C", "C", "C", "C", "C", "C", "C", "C", "C", "C", "C", "C", "C", "C", "C", "C", "C", "C", "C", "C", "C", "C", "C", "C", "C", "C", "C", "C", "C", "C", "C", "C", "C", "C", "C", "C", "C", "C", "C", "C", "C", "C", "C", "C", "C", "C", "C", "C", "C", "C", "C", "C", "C", "C", "C", "C", "C", "C", "C", "C", "C", "C", "C", "C", "C", "C", "C", "C", "C", "C", "C", "C", "C", "C", "C", "C", "C", "C", "C", "C", "C", "C", "C", "C", "C", "C", "C", "C", "C", "C", "C", "C", "C", "C", "C", "C", "C", "C", "C", "C", "C", "C", "C", "C", "C", "C", "C", "C", "C", "C", "C", "C", "C", "C", "C", "C", "C", "C", "C", "C", "C", "H", "H", "H", "H", "H", "H", "H", "H", "H", "H", "H", "H", "Ta", "Ta", "Ta", "Ta", "Ta", "Ta", "Ta", "Ta", "Ta", "Ta", "Ta", "Ta", "Ta", "Ta", "Ta", "Ta", "Ta", "Ta", "Ta", "Ta", "Ta", "Ta", "Ta", "Ta", "Ta", "Ta", "Ta", "Ta", "Ta", "Ta"], "cartesian_positions_angstrom": [[-1.473, 6.237, -14.614], [-2.984, 1.966, -14.616], [-6.004, 0.542, -14.609], [-4.495, 4.815, -14.609], [-7.515, 3.39, -14.61], [-0.722, 1.251, -13.184], [-2.23, 4.1, -13.181], [-3.732, 6.954, -13.18], [-5.247, 2.678, -13.178], [-6.763, 5.526, -13.181], [-5.028, 3.233, -10.344], [-2.512, 6.798, -10.348], [-3.774, 4.781, -10.339], [-6.298, 4.777, -10.341], [-1.261, 4.78, -10.341], [-2.521, 3.235, -10.338], [-0.003, 3.236, -10.332], [-5.038, 6.806, -10.344], [-6.294, 1.207, -10.344], [-1.262, 1.21, -10.346], [-3.772, 1.214, -10.343], [0.001, 6.808, -10.344], [-5.036, 2.645, -9.415], [-6.293, 5.365, -9.413], [-3.774, 5.361, -9.411], [-5.032, 6.214, -9.42], [-6.297, 1.796, -9.421], [-2.518, 6.215, -9.419], [-2.518, 2.646, -9.412], [-7.553, 2.651, -9.41], [-0.001, 6.215, -9.421], [-3.775, 1.796, -9.415], [-1.26, 5.365, -9.413], [-1.258, 1.799, -9.417], [-6.294, 4.449, -8.185], [-5.034, 3.563, -8.187], [-2.518, 3.562, -8.185], [-3.774, 4.45, -8.184], [-5.037, 0.001, -8.188], [0.002, 0.001, -8.188], [-2.518, 0.003, -8.189], [-6.294, 0.888, -8.186], [-0.0, 3.564, -8.184], [-3.779, 0.887, -8.184], [-1.261, 4.448, -8.187], [-1.258, 0.887, -8.188], [-3.776, 5.34, -6.922], [-6.295, 1.779, -6.923], [-6.295, 5.344, -6.924], [-5.037, 2.67, -6.926], [-7.556, 6.233, -6.922], [-5.035, 6.231, -6.924], [-3.779, 1.78, -6.924], [-0.001, 2.671, -6.922], [-2.519, 6.233, -6.926], [-2.519, 2.668, -6.923], [-1.259, 1.778, -6.923], [-1.262, 5.341, -6.924], [-3.779, 4.45, -5.664], [-6.296, 0.888, -5.666], [-6.297, 4.453, -5.666], [-1.26, 0.889, -5.664], [-0.002, -0.001, -5.663], [-3.779, 0.89, -5.666], [-2.52, -0.0, -5.666], [-5.038, -0.003, -5.664], [-0.002, 3.562, -5.665], [-5.039, 3.56, -5.668], [-1.261, 4.451, -5.666], [-2.519, 3.56, -5.667], [-0.002, 6.23, -4.405], [-7.553, 2.672, -4.407], [-3.778, 1.779, -4.406], [-6.296, 1.779, -4.407], [-3.778, 5.341, -4.406], [-6.296, 5.341, -4.406], [-2.519, 6.232, -4.407], [-1.26, 1.782, -4.406], [-5.037, 6.23, -4.404], [-1.26, 5.34, -4.407], [-2.52, 2.672, -4.406], [-5.037, 2.672, -4.407], [0.0, 0.0, -3.147], [-1.259, 4.451, -3.147], [0.0, 3.561, -3.147], [-1.259, 0.89, -3.147], [-5.036, 0.0, -3.147], [-6.294, 4.451, -3.147], [-5.036, 3.561, -3.147], [-6.294, 0.89, -3.147], [-2.518, 0.0, -3.147], [-3.777, 4.451, -3.147], [-2.518, 3.561, -3.147], [-3.777, 0.89, -3.147], [-6.294, 1.78, -1.888], [0.0, 6.231, -1.888], [-6.294, 5.341, -1.888], [0.0, 2.67, -1.888], [-3.777, 1.78, -1.888], [-5.036, 6.231, -1.888], [-3.777, 5.341, -1.888], [-5.036, 2.67, -1.888], [-1.259, 1.78, -1.888], [-2.518, 6.231, -1.888], [-1.259, 5.341, -1.888], [-2.518, 2.67, -1.888], [-5.036, 3.561, -0.629], [-6.294, 0.89, -0.629], [-5.036, 0.0, -0.629], [-6.294, 4.451, -0.629], [-2.518, 3.561, -0.629], [-3.777, 0.89, -0.629], [-2.518, 0.0, -0.629], [-3.777, 4.451, -0.629], [0.0, 3.561, -0.629], [-1.259, 0.89, -0.629], [0.0, 0.0, -0.629], [-1.259, 4.451, -0.629], [-3.777, 5.341, 0.629], [-5.036, 2.67, 0.629], [-3.777, 1.78, 0.629], [-5.036, 6.231, 0.629], [-1.259, 5.341, 0.629], [-2.518, 2.67, 0.629], [-1.259, 1.78, 0.629], [-2.518, 6.231, 0.629], [-6.294, 5.341, 0.629], [-7.553, 2.67, 0.629], [-6.294, 1.78, 0.629], [-7.553, 6.231, 0.629], [-2.518, 0.0, 1.888], [-3.777, 4.451, 1.888], [-2.518, 3.561, 1.888], [-3.777, 0.89, 1.888], [0.0, 0.0, 1.888], [-1.259, 4.451, 1.888], [0.0, 3.561, 1.888], [-1.259, 0.89, 1.888], [-5.036, 0.0, 1.888], [-6.294, 4.451, 1.888], [-5.036, 3.561, 1.888], [-6.294, 0.89, 1.888], [-1.259, 1.78, 3.147], [-2.518, 6.231, 3.147], [-1.259, 5.341, 3.147], [-2.518, 2.67, 3.147], [-6.294, 1.78, 3.147], [-7.553, 6.231, 3.147], [-6.294, 5.341, 3.147], [-7.553, 2.67, 3.147], [-3.777, 1.78, 3.147], [-5.036, 6.231, 3.147], [-3.777, 5.341, 3.147], [-5.036, 2.67, 3.147], [-5.036, 3.561, 4.406], [-5.035, 0.0, 4.406], [-2.517, 3.562, 4.404], [-2.519, 0.0, 4.406], [-7.552, 3.558, 4.408], [-6.295, 4.451, 4.406], [-1.257, 4.45, 4.405], [-3.776, 4.451, 4.407], [-3.777, 0.893, 4.408], [-1.26, 0.891, 4.408], [-6.295, 0.891, 4.406], [-0.001, -0.0, 4.406], [-2.518, 2.673, 5.662], [-5.036, 2.672, 5.665], [-5.035, 6.232, 5.667], [-1.26, 5.34, 5.664], [-6.294, 5.342, 5.665], [-0.002, 2.671, 5.668], [-1.261, 1.782, 5.666], [-2.518, 6.231, 5.664], [-6.296, 1.782, 5.664], [-3.776, 1.783, 5.666], [-3.777, 5.341, 5.666], [-7.554, 6.23, 5.664], [-1.26, 4.45, 6.922], [-6.295, 4.45, 6.922], [-3.776, 0.89, 6.922], [-1.259, 0.892, 6.924], [-3.777, 4.451, 6.924], [-6.295, 0.89, 6.923], [-5.035, 3.561, 6.923], [-2.519, 3.559, 6.922], [-0.001, 3.559, 6.926], [-5.035, 0.001, 6.926], [-2.516, 7.121, 6.921], [-7.555, 0.0, 6.922], [-1.258, 5.342, 8.185], [-3.777, 5.345, 8.186], [-5.036, 2.669, 8.186], [-6.297, 5.343, 8.184], [-3.778, 1.783, 8.184], [-2.519, 2.669, 8.187], [-0.001, 2.665, 8.185], [-6.293, 1.783, 8.185], [-7.555, 6.228, 8.185], [-2.517, 6.227, 8.181], [-5.038, 6.226, 8.186], [-1.261, 1.784, 8.186], [-1.259, 4.431, 9.416], [-6.296, 4.434, 9.414], [-3.777, 4.432, 9.416], [-5.038, 3.581, 9.417], [-6.297, 0.871, 9.413], [-7.553, 3.579, 9.414], [-2.518, 3.578, 9.418], [-3.776, 0.873, 9.416], [-0.002, 0.02, 9.414], [-2.519, 0.016, 9.41], [-1.261, 0.868, 9.413], [-5.037, 0.021, 9.415], [-6.291, 5.018, 10.34], [-1.26, 5.021, 10.343], [-5.033, 2.99, 10.342], [-3.772, 1.466, 10.337], [-2.521, 6.552, 10.333], [-2.518, 2.988, 10.343], [-3.774, 5.022, 10.345], [-0.003, 2.999, 10.345], [-6.3, 1.455, 10.341], [-1.259, 1.454, 10.345], [-5.04, 6.552, 10.345], [-0.001, 6.551, 10.341], [-3.363, 4.29, 13.175], [-4.88, 0.018, 13.173], [-6.391, 2.862, 13.176], [-1.849, 1.444, 13.177], [-0.343, 5.716, 13.174], [-4.121, 2.154, 14.603], [-2.611, 6.427, 14.602], [-1.1, 3.579, 14.607], [-5.631, 5.002, 14.603], [-7.142, 0.729, 14.609], [-0.345, 5.714, 16.262], [-6.386, 2.867, 16.261], [-4.876, 0.018, 16.26], [-3.366, 4.291, 16.26], [-1.856, 1.441, 16.262], [-2.611, 6.427, 17.986], [-1.1, 3.578, 17.986], [-7.142, 0.73, 17.986], [-5.632, 5.003, 17.986], [-4.121, 2.154, 17.986], [-4.876, 0.018, 19.639], [-3.366, 4.291, 19.639], [-1.856, 1.442, 19.638], [-0.345, 5.715, 19.638], [-6.387, 2.867, 19.639], [-7.141, 0.731, 21.363], [-5.632, 5.003, 21.366], [-4.122, 2.154, 21.366], [-2.612, 6.426, 21.365], [-1.1, 3.579, 21.363]]}}, {"contact_face": "(110)", "contact_strains_percent": [6.6, -6.7], "area_angstrom2": 53.8, "formula": "C180H24Ta42", "electron_barrier_eV": 4.85, "hole_barrier_eV": 0.45, "interface_energy_J_per_m2": 1.64, "rough_electron_barriers_at_the_semiconductors_upper_and_lower_faces_from_the_field_in_its_middle_eV": [4.91, 4.78], "k_mesh": [4, 4, 1], "largest_force_eV_per_angstrom": 0.275, "relaxation_settled": true, "thickest_mixed_layer_angstrom": 0.0, "contact_atoms": 42, "contact_atoms_over_3.6_angstrom_from_the_semiconductors": 42, "structure_from_the_learned_potential": {"lattice_angstrom": [[2.518, 7.121, 0.0], [-7.553, 0.0, 0.0], [3.81, 0.504, 37.599]], "species": ["Ta", "Ta", "Ta", "Ta", "Ta", "Ta", "Ta", "Ta", "Ta", "Ta", "Ta", "Ta", "Ta", "Ta", "H", "H", "H", "H", "H", "H", "H", "H", "H", "H", "H", "H", "C", "C", "C", "C", "C", "C", "C", "C", "C", "C", "C", "C", "C", "C", "C", "C", "C", "C", "C", "C", "C", "C", "C", "C", "C", "C", "C", "C", "C", "C", "C", "C", "C", "C", "C", "C", "C", "C", "C", "C", "C", "C", "C", "C", "C", "C", "C", "C", "C", "C", "C", "C", "C", "C", "C", "C", "C", "C", "C", "C", "C", "C", "C", "C", "C", "C", "C", "C", "C", "C", "C", "C", "C", "C", "C", "C", "C", "C", "C", "C", "C", "C", "C", "C", "C", "C", "C", "C", "C", "C", "C", "C", "C", "C", "C", "C", "C", "C", "C", "C", "C", "C", "C", "C", "C", "C", "C", "C", "C", "C", "C", "C", "C", "C", "C", "C", "C", "C", "C", "C", "C", "C", "C", "C", "C", "C", "C", "C", "C", "C", "C", "C", "C", "C", "C", "C", "C", "C", "C", "C", "C", "C", "C", "C", "C", "C", "C", "C", "C", "C", "C", "C", "C", "C", "C", "C", "C", "C", "C", "C", "C", "C", "C", "C", "C", "C", "C", "C", "C", "C", "C", "C", "C", "C", "C", "C", "C", "C", "C", "C", "H", "H", "H", "H", "H", "H", "H", "H", "H", "H", "H", "H", "Ta", "Ta", "Ta", "Ta", "Ta", "Ta", "Ta", "Ta", "Ta", "Ta", "Ta", "Ta", "Ta", "Ta", "Ta", "Ta", "Ta", "Ta", "Ta", "Ta", "Ta", "Ta", "Ta", "Ta", "Ta", "Ta", "Ta", "Ta"], "cartesian_positions_angstrom": [[-4.184, 0.59, -15.822], [-4.184, 3.642, -15.82], [-1.666, 4.659, -15.821], [0.852, 5.678, -15.818], [-4.184, 6.694, -15.819], [-6.702, 2.625, -15.818], [-1.666, 1.608, -15.819], [-0.406, 6.692, -13.592], [-5.44, 1.6, -13.593], [-5.44, 4.654, -13.591], [-0.405, 3.636, -13.593], [-0.404, 0.585, -13.591], [-2.924, 2.622, -13.59], [-2.923, 5.668, -13.592], [-3.778, 4.772, -10.33], [-1.256, 1.214, -10.331], [-2.515, 6.802, -10.33], [-3.777, 1.211, -10.331], [-5.036, 6.802, -10.326], [-0.001, 3.243, -10.331], [-5.035, 3.245, -10.326], [-6.297, 1.207, -10.327], [-1.261, 4.771, -10.329], [-2.514, 3.247, -10.331], [0.003, 6.803, -10.325], [1.256, 4.768, -10.327], [-1.258, 1.801, -9.408], [-5.036, 6.211, -9.406], [-2.518, 6.213, -9.409], [-5.037, 2.652, -9.407], [-1.262, 5.358, -9.407], [-3.777, 1.8, -9.409], [-0.002, 6.21, -9.405], [-6.296, 1.799, -9.407], [-3.776, 5.361, -9.407], [-0.001, 2.652, -9.41], [-2.517, 2.652, -9.411], [1.259, 5.36, -9.406], [-1.258, 4.445, -8.178], [-6.294, 0.886, -8.179], [-0.001, 0.003, -8.178], [-2.519, 0.003, -8.177], [-5.035, 3.562, -8.177], [-3.777, 4.447, -8.179], [-5.035, 0.001, -8.178], [0.0, 3.561, -8.179], [-1.26, 0.887, -8.18], [-3.778, 0.888, -8.18], [-2.518, 3.563, -8.181], [1.259, 4.446, -8.179], [-6.295, 1.78, -6.92], [-3.777, 5.34, -6.921], [-5.035, 6.232, -6.918], [-5.034, 2.668, -6.919], [-2.519, 6.23, -6.918], [-3.774, 1.778, -6.919], [-2.518, 2.672, -6.919], [0.002, 6.228, -6.92], [-1.261, 1.778, -6.921], [1.262, 5.339, -6.92], [-1.259, 5.341, -6.921], [-0.002, 2.67, -6.918], [-5.035, 3.561, -5.662], [-2.518, 3.561, -5.66], [-3.776, 0.889, -5.659], [-3.777, 4.451, -5.661], [-6.294, 0.89, -5.661], [-1.258, 0.889, -5.662], [-5.035, 7.123, -5.66], [-5.035, 0.001, -5.661], [-0.0, 3.562, -5.659], [1.26, 4.451, -5.659], [-1.26, 4.451, -5.662], [-2.517, -0.0, -5.663], [-5.038, 2.671, -4.404], [-3.778, 1.783, -4.403], [-2.518, 2.669, -4.402], [-1.258, 5.341, -4.404], [-1.258, 1.781, -4.404], [-2.517, 6.232, -4.405], [-3.776, 5.344, -4.402], [0.001, 2.669, -4.403], [-6.295, 1.78, -4.403], [-5.036, 6.231, -4.404], [1.257, 5.344, -4.402], [-0.002, 6.232, -4.403], [-2.518, 0.0, -3.147], [-1.259, 4.451, -3.147], [-2.518, 3.561, -3.147], [-3.777, 0.89, -3.147], [-7.553, 0.0, -3.147], [1.259, 4.451, -3.147], [0.0, 3.561, -3.147], [-1.259, 0.89, -3.147], [-5.036, 0.0, -3.147], [-3.777, 4.451, -3.147], [-5.036, 3.561, -3.147], [-6.294, 0.89, -3.147], [-1.259, 1.78, -1.888], [0.0, 6.231, -1.888], [-1.259, 5.341, -1.888], [-2.518, 2.67, -1.888], [-6.294, 1.78, -1.888], [-5.036, 6.231, -1.888], [1.259, 5.341, -1.888], [0.0, 2.67, -1.888], [-3.777, 1.78, -1.888], [-2.518, 6.231, -1.888], [-3.777, 5.341, -1.888], [-5.036, 2.67, -1.888], [0.0, 3.561, -0.629], [-1.259, 0.89, -0.629], [-2.518, 0.0, -0.629], [-1.259, 4.451, -0.629], [-5.036, 3.561, -0.629], [-6.294, 0.89, -0.629], [0.0, 0.0, -0.629], [1.259, 4.451, -0.629], [-2.518, 3.561, -0.629], [-3.777, 0.89, -0.629], [-5.036, 0.0, -0.629], [-3.777, 4.451, -0.629], [1.259, 5.341, 0.629], [0.0, 2.67, 0.629], [-1.259, 1.78, 0.629], [0.0, 6.231, 0.629], [-3.777, 5.341, 0.629], [-5.036, 2.67, 0.629], [-6.294, 1.78, 0.629], [-5.036, 6.231, 0.629], [-1.259, 5.341, 0.629], [-2.518, 2.67, 0.629], [-3.777, 1.78, 0.629], [-2.518, 6.231, 0.629], [-7.553, 0.0, 1.888], [1.259, 4.451, 1.888], [0.0, 3.561, 1.888], [-1.259, 0.89, 1.888], [-5.036, 0.0, 1.888], [-3.777, 4.451, 1.888], [-5.036, 3.561, 1.888], [-6.294, 0.89, 1.888], [-2.518, 0.0, 1.888], [-1.259, 4.451, 1.888], [-2.518, 3.561, 1.888], [-3.777, 0.89, 1.888], [-6.294, 1.78, 3.147], [-5.036, 6.231, 3.147], [1.259, 5.341, 3.147], [0.0, 2.67, 3.147], [-3.777, 1.78, 3.147], [-2.518, 6.231, 3.147], [-3.777, 5.341, 3.147], [-5.036, 2.67, 3.147], [-1.259, 1.78, 3.147], [0.0, 6.231, 3.147], [-1.259, 5.341, 3.147], [-2.518, 2.67, 3.147], [-2.521, 3.56, 4.404], [-2.519, -0.001, 4.404], [-5.039, -0.0, 4.405], [-5.038, 3.561, 4.403], [-0.002, 3.562, 4.404], [-0.003, 0.0, 4.403], [-3.779, 4.451, 4.404], [-6.298, 0.891, 4.405], [-3.779, 0.89, 4.404], [-1.262, 4.452, 4.403], [1.256, 4.452, 4.404], [-1.261, 0.892, 4.405], [-0.005, 6.229, 5.662], [-3.783, 5.337, 5.666], [-2.523, 6.226, 5.66], [-6.298, 1.78, 5.667], [-3.782, 1.777, 5.664], [-2.524, 2.667, 5.66], [-5.039, 2.671, 5.663], [-1.263, 5.338, 5.665], [1.254, 5.338, 5.665], [-0.004, 2.67, 5.661], [-5.041, 6.229, 5.661], [-1.262, 1.779, 5.667], [-1.265, 4.445, 6.925], [-3.781, 4.441, 6.925], [-3.783, 0.885, 6.926], [-6.301, 0.884, 6.925], [-2.526, -0.002, 6.924], [-5.044, 3.562, 6.925], [-2.521, 3.557, 6.923], [-1.266, 0.881, 6.925], [-5.042, 0.0, 6.921], [1.251, 4.445, 6.925], [-0.005, -0.001, 6.923], [-0.007, 3.559, 6.924], [-1.262, 5.359, 8.151], [-5.041, 2.655, 8.157], [-5.045, 6.21, 8.154], [-2.526, 6.205, 8.146], [-6.302, 1.808, 8.145], [-0.005, 6.211, 8.154], [-1.269, 1.802, 8.148], [-2.526, 2.654, 8.157], [-0.011, 2.655, 8.158], [-3.784, 1.802, 8.152], [-3.787, 5.359, 8.15], [1.251, 5.356, 8.154], [-1.264, 4.767, 9.069], [-2.524, 6.795, 9.068], [-5.038, 3.246, 9.077], [-5.047, 6.799, 9.075], [-0.014, 3.247, 9.076], [-2.523, 3.247, 9.077], [-0.005, 6.806, 9.072], [-6.301, 1.221, 9.068], [-1.264, 1.207, 9.065], [-3.778, 1.214, 9.072], [1.25, 4.764, 9.074], [-3.786, 4.769, 9.07], [-2.882, 6.189, 12.418], [-5.399, 2.112, 12.418], [-5.398, 5.165, 12.42], [-2.883, 3.139, 12.422], [-0.362, 1.097, 12.418], [-2.882, 0.083, 12.42], [-0.363, 4.149, 12.418], [0.894, 6.188, 14.649], [-1.623, 5.17, 14.65], [-1.623, 2.119, 14.65], [-6.659, 3.135, 14.649], [-6.659, 0.084, 14.651], [-4.141, 1.101, 14.652], [-4.142, 4.153, 14.653], [-2.886, 0.08, 17.03], [-2.886, 3.132, 17.03], [-5.404, 2.115, 17.03], [-0.368, 1.098, 17.03], [-2.886, 6.184, 17.03], [-5.404, 5.167, 17.03], [-0.368, 4.15, 17.029], [-4.147, 1.096, 19.399], [-4.147, 4.148, 19.399], [-6.665, 3.131, 19.398], [-1.63, 2.113, 19.398], [-6.665, 0.079, 19.398], [0.888, 6.183, 19.398], [-1.63, 5.165, 19.399]]}, "structure_relaxed_in_r2scan": {"lattice_angstrom": [[2.518, 7.121, 0.0], [-7.553, 0.0, 0.0], [3.811, 0.51, 37.496]], "species": ["Ta", "Ta", "Ta", "Ta", "Ta", "Ta", "Ta", "Ta", "Ta", "Ta", "Ta", "Ta", "Ta", "Ta", "H", "H", "H", "H", "H", "H", "H", "H", "H", "H", "H", "H", "C", "C", "C", "C", "C", "C", "C", "C", "C", "C", "C", "C", "C", "C", "C", "C", "C", "C", "C", "C", "C", "C", "C", "C", "C", "C", "C", "C", "C", "C", "C", "C", "C", "C", "C", "C", "C", "C", "C", "C", "C", "C", "C", "C", "C", "C", "C", "C", "C", "C", "C", "C", "C", "C", "C", "C", "C", "C", "C", "C", "C", "C", "C", "C", "C", "C", "C", "C", "C", "C", "C", "C", "C", "C", "C", "C", "C", "C", "C", "C", "C", "C", "C", "C", "C", "C", "C", "C", "C", "C", "C", "C", "C", "C", "C", "C", "C", "C", "C", "C", "C", "C", "C", "C", "C", "C", "C", "C", "C", "C", "C", "C", "C", "C", "C", "C", "C", "C", "C", "C", "C", "C", "C", "C", "C", "C", "C", "C", "C", "C", "C", "C", "C", "C", "C", "C", "C", "C", "C", "C", "C", "C", "C", "C", "C", "C", "C", "C", "C", "C", "C", "C", "C", "C", "C", "C", "C", "C", "C", "C", "C", "C", "C", "C", "C", "C", "C", "C", "C", "C", "C", "C", "C", "C", "C", "C", "C", "C", "C", "C", "H", "H", "H", "H", "H", "H", "H", "H", "H", "H", "H", "H", "Ta", "Ta", "Ta", "Ta", "Ta", "Ta", "Ta", "Ta", "Ta", "Ta", "Ta", "Ta", "Ta", "Ta", "Ta", "Ta", "Ta", "Ta", "Ta", "Ta", "Ta", "Ta", "Ta", "Ta", "Ta", "Ta", "Ta", "Ta"], "cartesian_positions_angstrom": [[-4.182, 0.588, -15.832], [-4.182, 3.64, -15.831], [-1.664, 4.657, -15.831], [0.854, 5.675, -15.831], [-4.182, 6.691, -15.831], [-6.699, 2.622, -15.831], [-1.664, 1.605, -15.831], [-0.404, 6.693, -13.596], [-5.441, 1.604, -13.596], [-5.44, 4.657, -13.596], [-0.405, 3.639, -13.596], [-0.405, 0.587, -13.595], [-2.922, 2.624, -13.595], [-2.923, 5.672, -13.595], [-3.782, 4.771, -10.333], [-1.254, 1.211, -10.328], [-2.516, 6.797, -10.328], [-3.778, 1.21, -10.325], [-5.036, 6.806, -10.329], [0.001, 3.242, -10.331], [-5.034, 3.247, -10.325], [-6.294, 1.206, -10.331], [-1.258, 4.773, -10.326], [-2.514, 3.244, -10.328], [0.008, 6.801, -10.333], [1.261, 4.764, -10.334], [-1.257, 1.799, -9.407], [-5.038, 6.214, -9.409], [-2.52, 6.209, -9.406], [-5.036, 2.653, -9.407], [-1.259, 5.362, -9.405], [-3.778, 1.8, -9.405], [0.003, 6.209, -9.411], [-6.295, 1.8, -9.41], [-3.781, 5.36, -9.411], [-0.0, 2.652, -9.41], [-2.517, 2.65, -9.408], [1.261, 5.357, -9.413], [-1.261, 4.448, -8.18], [-6.295, 0.887, -8.182], [-0.001, 0.005, -8.181], [-2.52, 0.003, -8.182], [-5.036, 3.567, -8.181], [-3.777, 4.448, -8.183], [-5.037, 0.004, -8.18], [-0.002, 3.567, -8.183], [-1.262, 0.886, -8.18], [-3.778, 0.886, -8.178], [-2.519, 3.565, -8.18], [1.257, 4.448, -8.181], [-6.296, 1.779, -6.918], [-3.779, 5.34, -6.92], [-5.037, 6.233, -6.919], [-5.04, 2.673, -6.918], [-2.52, 6.23, -6.919], [-3.78, 1.783, -6.92], [-2.52, 2.669, -6.919], [-0.002, 6.231, -6.919], [-1.26, 1.781, -6.919], [1.258, 5.342, -6.918], [-1.26, 5.341, -6.918], [-0.001, 2.672, -6.92], [-5.037, 3.56, -5.66], [-2.517, 3.561, -5.663], [-3.78, 0.889, -5.665], [-3.778, 4.449, -5.663], [-6.295, 0.89, -5.661], [-1.26, 0.89, -5.663], [-5.035, 7.122, -5.663], [-5.037, -0.0, -5.664], [-0.0, 3.56, -5.662], [1.257, 4.451, -5.662], [-1.26, 4.451, -5.662], [-2.519, -0.0, -5.662], [-5.036, 2.667, -4.405], [-3.775, 1.78, -4.408], [-2.519, 2.67, -4.406], [-1.257, 5.344, -4.406], [-1.261, 1.782, -4.406], [-2.519, 6.23, -4.406], [-3.777, 5.342, -4.407], [-0.002, 2.668, -4.405], [-6.295, 1.782, -4.405], [-5.036, 6.231, -4.406], [1.26, 5.343, -4.406], [0.001, 6.23, -4.405], [-2.518, 0.0, -3.147], [-1.259, 4.451, -3.147], [-2.518, 3.561, -3.147], [-3.777, 0.89, -3.147], [-7.553, 0.0, -3.147], [1.259, 4.451, -3.147], [0.0, 3.561, -3.147], [-1.259, 0.89, -3.147], [-5.036, 0.0, -3.147], [-3.777, 4.451, -3.147], [-5.036, 3.561, -3.147], [-6.294, 0.89, -3.147], [-1.259, 1.78, -1.888], [0.0, 6.231, -1.888], [-1.259, 5.341, -1.888], [-2.518, 2.67, -1.888], [-6.294, 1.78, -1.888], [-5.036, 6.231, -1.888], [1.259, 5.341, -1.888], [0.0, 2.67, -1.888], [-3.777, 1.78, -1.888], [-2.518, 6.231, -1.888], [-3.777, 5.341, -1.888], [-5.036, 2.67, -1.888], [0.0, 3.561, -0.629], [-1.259, 0.89, -0.629], [-2.518, 0.0, -0.629], [-1.259, 4.451, -0.629], [-5.036, 3.561, -0.629], [-6.294, 0.89, -0.629], [0.0, 0.0, -0.629], [1.259, 4.451, -0.629], [-2.518, 3.561, -0.629], [-3.777, 0.89, -0.629], [-5.036, 0.0, -0.629], [-3.777, 4.451, -0.629], [1.259, 5.341, 0.629], [0.0, 2.67, 0.629], [-1.259, 1.78, 0.629], [0.0, 6.231, 0.629], [-3.777, 5.341, 0.629], [-5.036, 2.67, 0.629], [-6.294, 1.78, 0.629], [-5.036, 6.231, 0.629], [-1.259, 5.341, 0.629], [-2.518, 2.67, 0.629], [-3.777, 1.78, 0.629], [-2.518, 6.231, 0.629], [-7.553, 0.0, 1.888], [1.259, 4.451, 1.888], [0.0, 3.561, 1.888], [-1.259, 0.89, 1.888], [-5.036, 0.0, 1.888], [-3.777, 4.451, 1.888], [-5.036, 3.561, 1.888], [-6.294, 0.89, 1.888], [-2.518, 0.0, 1.888], [-1.259, 4.451, 1.888], [-2.518, 3.561, 1.888], [-3.777, 0.89, 1.888], [-6.294, 1.78, 3.147], [-5.036, 6.231, 3.147], [1.259, 5.341, 3.147], [0.0, 2.67, 3.147], [-3.777, 1.78, 3.147], [-2.518, 6.231, 3.147], [-3.777, 5.341, 3.147], [-5.036, 2.67, 3.147], [-1.259, 1.78, 3.147], [0.0, 6.231, 3.147], [-1.259, 5.341, 3.147], [-2.518, 2.67, 3.147], [-2.52, 3.562, 4.407], [-2.522, -0.0, 4.408], [-5.038, 0.0, 4.407], [-5.039, 3.56, 4.408], [-0.002, 3.561, 4.408], [-0.003, -0.001, 4.408], [-3.781, 4.45, 4.408], [-6.298, 0.889, 4.408], [-3.78, 0.891, 4.409], [-1.262, 4.45, 4.407], [1.255, 4.452, 4.408], [-1.263, 0.888, 4.407], [-0.007, 6.231, 5.666], [-3.781, 5.341, 5.666], [-2.523, 6.233, 5.666], [-6.3, 1.781, 5.664], [-3.78, 1.781, 5.667], [-2.523, 2.674, 5.666], [-5.041, 2.669, 5.665], [-1.265, 5.341, 5.663], [1.253, 5.342, 5.665], [-0.006, 2.671, 5.666], [-5.041, 6.231, 5.666], [-1.265, 1.783, 5.662], [-1.264, 4.45, 6.927], [-3.784, 4.449, 6.928], [-3.783, 0.887, 6.928], [-6.301, 0.888, 6.93], [-2.522, 0.006, 6.927], [-5.042, 3.563, 6.928], [-2.523, 3.567, 6.929], [-1.263, 0.888, 6.924], [-5.043, 0.004, 6.93], [1.254, 4.45, 6.928], [-0.005, 0.002, 6.927], [-0.005, 3.567, 6.927], [-1.269, 5.358, 8.158], [-5.044, 2.648, 8.157], [-5.042, 6.206, 8.151], [-2.525, 6.211, 8.159], [-6.303, 1.799, 8.161], [-0.01, 6.208, 8.152], [-1.267, 1.8, 8.156], [-2.527, 2.651, 8.158], [-0.009, 2.648, 8.154], [-3.784, 1.801, 8.156], [-3.781, 5.358, 8.159], [1.251, 5.361, 8.156], [-1.274, 4.765, 9.075], [-2.524, 6.804, 9.079], [-5.04, 3.24, 9.076], [-5.042, 6.795, 9.071], [-0.01, 3.243, 9.071], [-2.523, 3.246, 9.077], [-0.012, 6.803, 9.07], [-6.3, 1.208, 9.082], [-1.264, 1.202, 9.072], [-3.778, 1.208, 9.074], [1.252, 4.766, 9.075], [-3.778, 4.77, 9.081], [-2.884, 6.187, 12.364], [-5.402, 2.115, 12.364], [-5.402, 5.168, 12.365], [-2.884, 3.136, 12.365], [-0.366, 1.099, 12.365], [-2.884, 0.082, 12.365], [-0.366, 4.15, 12.365], [0.892, 6.186, 14.602], [-1.625, 5.169, 14.601], [-1.626, 2.117, 14.602], [-6.661, 3.133, 14.601], [-6.661, 0.082, 14.602], [-4.143, 1.099, 14.602], [-4.143, 4.151, 14.602], [-2.886, 0.081, 16.965], [-2.886, 3.133, 16.966], [-5.404, 2.116, 16.965], [-0.368, 1.098, 16.966], [-2.886, 6.185, 16.965], [-5.404, 5.167, 16.965], [-0.368, 4.15, 16.965], [-4.146, 1.098, 19.302], [-4.146, 4.15, 19.302], [-6.663, 3.133, 19.302], [-1.628, 2.115, 19.302], [-6.663, 0.081, 19.302], [0.89, 6.185, 19.302], [-1.628, 5.167, 19.302]]}}], "notes_on_the_results": {"notes": ["at hole barriers under 0.59 eV the Fermi level is inside r²SCAN's own valence band, whose holes may hold the barrier up"]}, "run_times": ["structure search with the learned potential PET-MAD, 4 runs (120 to 256 atoms): 613 to 2,148 s each on 16 vCPUs (AMD EPYC, Intel Xeon).", "r²SCAN relaxation in our DFT code, 3 runs (246 to 256 atoms): 242 to 360 s each on 16 vCPUs (AMD EPYC).", "r²SCAN single point in our DFT code, 3 runs (246 to 256 atoms): 764 to 1,455 s each on 16 vCPUs (AMD EPYC, Intel Xeon)."]}